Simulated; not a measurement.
{"fragment": "CH3CH2CH2CH3", "formula": "C4H10", "face": "RuAl(100)", "about": "Part of a network of reactions for the thermal atomic layer deposition of RuAl on itself. The slab was cut from the crystal at rev-vdW-DF2's lattice (a = 2.993 Å), and is 8.8 Å thick, with its lowest 57% of atoms held and Al outermost. In rev-vdW-DF2 it had the lowest surface energy of 8 endings of 5 low-index faces that aren't polar, each in its smallest cell, at chemical potentials midway between those of the film's equilibria with its two neighbouring solids. In rev-vdW-DF2's tests of this slab with Cl, CO and an adatom, a finer k-mesh than the energies' moved an energy of adsorption by up to 0.02 eV (0.9%), a wider cell (where the site was the same) by 0.02 eV (0.9%), and more held layers by 0.02 eV (1.2%), where the percentages are of those energies' mean size.", "method": "Plane-wave PAW DFT. rev-vdW-DF2 made the structures and vibrations, from starts that learned potentials proposed, and r²SCAN+rVV10, optB88-vdW and RPBE are single points on those structures. optB88-vdW is close kin to rev-vdW-DF2, so their agreement shows little, and RPBE has no dispersion, so it binds large fragments too weakly. A star marks what is adsorbed. Each fragment is alone in its cell on a clean face, where a film that grows is crowded and rough. Energies are electronic, with no zero-point energy unless they say so. The slab is Al48Ru36, with its lowest 48 atoms held, in a cell of 1.07 nm² by 27.5 Å, with a dipole correction. Its k-mesh is 2×2 shifted for structures and 3×3 for energies, which are extrapolated from a Gaussian smearing of 0.2 eV. Each energy had a search for lower electronic states. rev-vdW-DF2's also tested for a magnet, and the other methods have spin only where it found one. Free molecules and solids were relaxed in rev-vdW-DF2 too, in cells and meshes of their own, and each method has one cutoff for them and the slab. Atoms count as bonded within 1.22 times the sum of their covalent radii plus 0.1 Å, and hollows of different stacking aren't told apart. Wavenumbers are with the slab held still, so by the reduced mass the stretch of a bond to one of its atoms is too low, by up to about half where that atom is much the lighter.", "search": "The learned potential PET-MAD relaxed 112 starts, which were made by docking it at random sites. It then tried 64 changes to the lowest. Another learned potential relaxed 144 more starts. DFT relaxed 5 of the proposed structures.", "known_errors": ["Against 9 binding energies of H, O and small molecules on Ru, Rh and Ir, derived from measurements, the mean absolute error was 0.33 eV (29% of the mean size) in rev-vdW-DF2, 0.49 (43%) in r²SCAN+rVV10, 0.33 (29%) in optB88-vdW and 0.29 (25%) in RPBE. In rev-vdW-DF2, all of them were too strong. RPBE's error is mostly that of NH₃ and two alkanes, which it binds too weakly or not at all. In rev-vdW-DF2, 7 differences between them of over 0.2 eV (0.61 on average) were 25% off, and 100% had the right sign. So rev-vdW-DF2 missed our pass mark (0.2 eV and 25%, with differences under 50% off and 85% right in sign). Trends between faces are barely tested. No measured case had a halogen, a precursor or a large ligand, or was on Mo or a compound.", "A random 75 early fragments were searched again, about three times as hard and from another seed. In rev-vdW-DF2 that found a state over 0.1 eV lower (3% of a mean formation energy) in 6 of them, by at most 0.8 eV. The larger ones among them had had about 50 to 65 starts on PET-MAD, where later ones have 112."], "adsorption_energy_eV": {"reaction": "CH3CH2CH2CH3(g) → CH3CH2CH2CH3*", "rev-vdW-DF2": -0.38, "r²SCAN+rVV10": -0.39, "optB88-vdW": -0.46, "RPBE": 0.15, "range": "0.61 eV, 177% of their mean size (0.08 eV without RPBE)", "signs": "differ, but only by RPBE's"}, "formation_energy_eV": {"reaction": "4 CH4(g) → CH3CH2CH2CH3* + 3 H2(g)", "rev-vdW-DF2": 1.58, "r²SCAN+rVV10": 1.83, "optB88-vdW": 1.5, "RPBE": 2.54, "range": "1.04 eV, 56% of their mean size (0.33 eV without RPBE)", "signs": "agree"}, "desorption": {"about": "Whole, by detailed balance with an ideal gas, assuming that every collision sticks with no barrier, on 15 sites a nm². It may react sooner. The adsorbate's atoms vibrate harmonically on a rigid slab, with imaginary modes and those under 50 cm⁻¹ raised to that, which understates the entropy of what is loosely bound.", "°C": [200, 300, 400], "rev-vdW-DF2_zero_point_change_on_adsorbing_eV": -0.01, "free_energy_of_adsorption_at_10_Pa_eV": {"rev-vdW-DF2": [0.74, 0.96, 1.18], "r²SCAN+rVV10": [0.73, 0.95, 1.17], "optB88-vdW": [0.66, 0.89, 1.11]}, "log10_rate_constant_per_s": {"rev-vdW-DF2": [11.9, 12.5, 12.8], "r²SCAN+rVV10": [11.8, 12.4, 12.7], "optB88-vdW": [11.1, 11.8, 12.2], "range": [0.8, 0.7, 0.6]}, "unbound_at_this_structure_or_too_weakly_bound_for_a_rate_in": ["RPBE"]}, "in_rev-vdW-DF2": {"bonded": "no bond to the slab", "bonds_to_the_slab_Å": "none, and the nearest contact is 2.67 Å", "own_bonds_Å": {"C1–C5": 1.52, "C5–C8": 1.53, "C8–C11": 1.53}, "bader_charge_e": -0.1, "bader_charges_e": {"C1": 0.02, "C5": 0.06, "C8": 0.06, "C11": 0.02}, "work_function_eV": {"clean": 3.36, "with_it": 3.18}, "largest_move_of_a_slab_atom_Å": 0.0, "wavenumbers_cm-1": "23 30 45 64 76 100 148 223 254 264 417 692 774 824 925 950 1001 1047 1136 1155 1233 1262 1278 1335 1354 1356 1412 1424 1441 1443 1445 1447 2823 2837 2915 2917 2925 2934 2977 2980 2999 2999", "structure_Å": "C1 0.00 0.00 3.64; H2 0.08 -0.57 4.58; H3 0.87 0.67 3.57; H4 0.06 -0.72 2.81; C5 -1.31 0.77 3.58; H6 -1.36 1.50 4.41; H7 -1.35 1.39 2.65; C8 -2.55 -0.13 3.62; H9 -2.49 -0.79 4.50; H10 -2.53 -0.80 2.74; C11 -3.86 0.65 3.65; H12 -4.73 -0.02 3.64; H13 -3.94 1.31 2.77; H14 -3.93 1.28 4.55"}, "run_times": ["a search for a fragment's poses with the learned potential PET-MAD (98 atoms): 582 s on 16 vCPUs (AMD EPYC).", "relaxations with a learned potential, and not DFT (98 atoms): 11 s on one shared H100.", "rev-vdW-DF2 relaxation of a slab, 6 runs (84 to 98 atoms): 28 to 388 s each on 16 vCPUs (AMD EPYC).", "rev-vdW-DF2 single point on a slab, with a search for lower electronic states, 3 runs (84 to 98 atoms): 16 to 367 s each on 16 vCPUs (AMD EPYC).", "r²SCAN+rVV10 single point on a slab, with a search for lower electronic states, 2 runs (84 to 98 atoms): 105 to 128 s each on 16 vCPUs (AMD EPYC).", "optB88-vdW single point on a slab, with a search for lower electronic states, 2 runs (84 to 98 atoms): 30 to 75 s each on 16 vCPUs (AMD EPYC).", "RPBE single point on a slab, with a search for lower electronic states, 2 runs (84 to 98 atoms): 25 to 44 s each on 16 vCPUs (AMD EPYC).", "rev-vdW-DF2 force constants of an adsorbate by finite differences in the DFT code, 3 runs (98 atoms): 504 to 619 s each on 16 vCPUs (AMD EPYC)."]}